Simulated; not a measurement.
{"material": "amorphous SiO₂/largely crystalline HfO₂ with an oxide layer of 75% W and 25% Nb", "family": "dipole layers between amorphous silica and largely crystalline hafnia", "design": {"dopant": "W", "codopant": "Nb", "share": 25}, "added_cations_1e14_per_cm2": {"Nb": 1.81, "W": 5.44}, "method": "Learned potentials made this structure. NEP89 quenched the two films, and PET-MAD relaxed them, and then, with every mass set to 25 u, melted the middle of the stack at 5000 K, held it at 3200 K for 4.5 ps, cooled it to 1400 K in 9 ps and then to 100 K, and relaxed it. r²SCAN at 500 eV (PAW, Γ point, dipole correction) then relaxed it for up to 12 steps, towards 0.12 eV/Å. Atoms tagged 0 stayed where the potentials put them, and those tagged 2 moved as one body. The undoped stacks' and crystalline oxides' values were calculated beforehand in the DFT code, with the same PAW files. A threshold shift is the vacuum step of a blank, which is the same stack with a layer of HfO₂, less this stack's.", "check_against_measurements": "This method missed its check: for six elements, differences between mean shifts were 0.32 V off, where 0.25 was allowed and predicting no change gives 0.44. That supports a large change's direction, and not its size. The other quantities are unchecked. No measured shift was compared for Nb. No measured shift was compared for W.", "limits": "There is no silicon channel, gate metal or fixed charge, and the layer was put at the interface by hand. The potentials have no explicit long-range electrostatics. PET-MAD's energies favour large dipoles more than r²SCAN's do, so it probably exaggerates differences between layers. The slab's free faces can set its gap. The melt's height is fixed by an assumed volume for each oxide, which the added thickness mostly repeats.", "note": "This is one small glass. Its step scatters from glass to glass by 0.6 to 1.2 V, depending on the layer, so only the mean of many is a prediction. A state's shares are as the DFT code divides it among the atoms, and another division would give other shares.", "zero_of_the_shifts": "The blank only adds HfO₂ to HfO₂, which should shift nothing, yet its vacuum step lies 0.26 ± 0.05 V from that of the stack with no layer, for an unknown cause. So the zero of these shifts is unsure by about that much, and those from the blank were mostly more negative than the measured ones. This layer's mean shift is negative from the blank and positive from the stack with no layer, so the calculation doesn't show which way it moves a threshold.", "threshold_shift_of_all_cells_V": {"mean": -0.154, "standard_error": 0.077, "cells": 127, "mean_from_the_stack_with_no_layer": 0.11}, "r2SCAN": {"vacuum_step_hafnia_less_silica_eV": -0.219, "slab_gap_eV": 1.945, "highest_filled_state_shares": {"O": 0.95, "Si": 0.0, "Hf": 0.05, "W": 0.0, "Nb": 0.0}, "lowest_empty_state_shares": {"O": 0.4, "Si": 0.01, "Hf": 0.0, "W": 0.58, "Nb": 0.02}, "threshold_shift_V": -1.12, "largest_force_left_eV_per_angstrom": 0.116, "dopants": {"Nb": {"effective_coordination_number": 4.38, "oxygen_bond_angstrom": 1.897, "share_of_its_oxygens_on_Si": 0.67, "share_of_its_oxygens_on_Hf": 0.0}, "W": {"effective_coordination_number": 4.18, "oxygen_bond_angstrom": 1.808, "share_of_its_oxygens_on_Si": 0.21, "share_of_its_oxygens_on_Hf": 0.25}}, "Si_O_Si_bridges": 43, "oxygens_on_one_Si": 11, "O_O_bonds": 0}, "structure_from_the_learned_potentials": {"cell_angstrom": [10.5, 10.5, 31.0], "elements": "O Si O O O O Si O O O Si O O O Si O O Si O Si O Si O O O Si O Si Si O Si Si O O O O Si O O O O O Si O O O O O Si Si Si Si O O O O O O O O Si O O Si Si Si O O Si O Si O Hf O O O Hf Hf Hf O O O Hf Hf O O O Hf Hf O O Hf O O O O Hf O O Hf Hf Hf O O O O O O Hf O Hf O O O O O Hf O Hf Hf O Hf O Hf O O O O O O Hf O Hf O O O O O Hf Hf O O O O W O O W O O O O O O W W Nb O O O O O O O O O O O Nb O O O W O W", "tags": "1010111101100101101110101000101111011100001000010010101001000001011011002222222111221221121211111221122211222111212121212121212122112212121112111111111111111111111111111111111", "positions_angstrom": [[7.364, 1.417, 11.626], [9.276, 6.598, 8.996], [1.275, 9.975, 10.209], [2.996, 5.014, 5.278], [1.294, 2.339, 11.03], [8.912, 7.229, 13.186], [9.257, 2.655, 14.949], [9.917, 9.07, 11.892], [1.563, 6.036, 7.01], [8.871, 6.317, 10.529], [0.115, 10.36, 11.247], [9.256, 2.443, 7.563], [2.486, 1.594, 9.003], [7.714, 9.674, 13.272], [8.118, 1.306, 7.452], [9.476, 0.53, 10.282], [4.473, 5.432, 12.598], [5.619, 5.34, 8.55], [3.138, 0.779, 11.391], [2.655, 0.29, 9.928], [2.335, 6.809, 16.887], [3.418, 9.474, 7.533], [1.839, 3.161, 13.21], [8.483, 7.932, 8.477], [5.291, 10.377, 12.702], [4.455, 5.193, 5.981], [5.246, 6.572, 5.619], [1.819, 4.564, 6.346], [6.782, 10.395, 12.187], [4.248, 5.209, 7.639], [2.045, 1.63, 12.376], [0.3, 3.441, 10.466], [8.538, 2.453, 13.506], [9.198, 3.13, 10.828], [0.328, 7.123, 8.942], [6.782, 6.399, 12.033], [9.095, 8.823, 13.253], [2.151, 5.963, 13.625], [0.644, 3.569, 8.85], [4.739, 2.2, 7.696], [10.146, 8.079, 6.568], [4.772, 8.794, 6.957], [8.386, 6.214, 12.062], [6.522, 4.073, 8.03], [7.016, 1.912, 6.418], [3.622, 9.763, 9.135], [6.17, 6.789, 8.077], [7.081, 9.787, 10.688], [5.922, 2.996, 6.939], [5.887, 7.631, 6.704], [7.877, 0.651, 10.222], [8.675, 8.676, 7.052], [0.455, 2.474, 18.158], [8.685, 10.321, 7.1], [0.657, 4.751, 11.434], [0.257, 4.085, 6.243], [2.465, 3.141, 6.867], [8.869, 4.779, 12.687], [2.119, 8.528, 7.386], [7.323, 1.287, 8.867], [10.026, 3.853, 7.696], [3.101, 0.407, 6.8], [5.366, 3.873, 5.679], [5.778, 5.189, 11.666], [0.922, 7.451, 7.448], [8.178, 3.273, 12.143], [6.637, 3.822, 11.908], [9.201, 5.213, 8.097], [3.698, 6.533, 13.516], [5.324, 5.258, 10.122], [3.167, 1.871, 7.548], [7.318, 8.254, 6.214], [9.747, 2.391, 24.192], [8.392, 9.394, 25.652], [3.142, 5.89, 25.662], [8.392, 5.89, 25.654], [9.76, 5.889, 24.185], [7.091, 4.138, 25.291], [9.76, 9.392, 24.183], [9.506, 6.01, 21.931], [1.734, 5.874, 21.774], [6.939, 2.414, 21.783], [1.845, 7.64, 25.292], [7.097, 7.641, 25.283], [9.459, 4.12, 20.129], [8.334, 0.654, 23.702], [5.942, 2.392, 25.72], [0.224, 2.366, 20.362], [5.462, 9.441, 20.335], [3.084, 4.133, 23.711], [6.649, 4.193, 20.045], [1.838, 0.642, 25.299], [6.917, 5.896, 21.877], [4.247, 9.408, 22.054], [1.706, 9.4, 21.897], [6.94, 9.328, 21.76], [5.516, 2.382, 20.28], [0.69, 2.391, 25.722], [5.613, 4.138, 23.907], [0.247, 9.467, 20.476], [2.834, 4.095, 21.58], [4.508, 5.891, 24.19], [0.364, 4.138, 23.909], [5.952, 5.896, 25.712], [6.55, 9.142, 18.138], [9.465, 2.373, 22.034], [3.096, 7.643, 23.708], [5.612, 0.645, 23.907], [4.496, 2.392, 24.199], [9.439, 0.626, 20.104], [2.862, 0.638, 21.567], [4.225, 5.873, 22.055], [5.953, 9.389, 25.713], [10.342, 3.876, 14.79], [5.623, 7.642, 23.896], [2.022, 1.144, 16.18], [7.091, 0.643, 25.291], [6.664, 0.642, 20.08], [4.507, 9.392, 24.191], [0.307, 5.761, 20.298], [3.134, 2.394, 25.68], [2.795, 7.657, 21.575], [8.335, 4.132, 23.703], [8.046, 4.145, 21.554], [0.701, 5.894, 25.716], [9.108, 7.941, 19.823], [3.141, 9.394, 25.664], [4.237, 2.359, 21.999], [0.364, 0.645, 23.908], [3.083, 0.654, 23.713], [5.39, 5.808, 20.399], [8.106, 3.119, 16.034], [1.839, 4.138, 25.298], [8.384, 2.392, 25.671], [6.71, 7.45, 19.985], [0.374, 7.641, 23.899], [4.192, 4.134, 20.12], [8.347, 7.643, 23.698], [8.051, 0.657, 21.56], [8.052, 7.603, 21.635], [9.485, 9.34, 22.057], [0.7, 9.388, 25.715], [1.228, 7.687, 20.072], [3.02, 1.1, 13.703], [3.793, 9.895, 13.755], [5.995, 2.406, 18.104], [0.97, 9.142, 16.804], [7.729, 7.847, 18.342], [9.231, 8.139, 17.218], [9.838, 9.243, 14.602], [3.252, 2.234, 18.423], [3.822, 8.066, 13.022], [0.694, 0.637, 12.6], [0.1, 6.516, 15.371], [2.004, 2.535, 17.319], [0.379, 7.252, 16.888], [0.755, 10.263, 15.332], [7.216, 6.393, 17.586], [2.505, 4.211, 16.6], [1.457, 4.122, 20.011], [4.224, 0.546, 20.087], [10.016, 1.31, 15.392], [1.688, 2.372, 21.808], [1.416, 0.585, 20.049], [4.283, 6.48, 15.059], [5.769, 1.653, 15.438], [1.99, 9.378, 14.26], [5.102, 4.263, 16.111], [0.813, 4.66, 13.329], [4.6, 5.957, 18.09], [4.21, 7.682, 20.145], [0.12, 6.024, 18.15], [6.28, 2.914, 16.454], [4.483, 9.738, 15.275], [3.727, 5.655, 16.639]]}, "structure_after_r2SCAN": {"cell_angstrom": [10.5, 10.5, 31.0], "elements": "O Si O O O O Si O O O Si O O O Si O O Si O Si O Si O O O Si O Si Si O Si Si O O O O Si O O O O O Si O O O O O Si Si Si Si O O O O O O O O Si O O Si Si Si O O Si O Si O Hf O O O Hf Hf Hf O O O Hf Hf O O O Hf Hf O O Hf O O O O Hf O O Hf Hf Hf O O O O O O Hf O Hf O O O O O Hf O Hf Hf O Hf O Hf O O O O O O Hf O Hf O O O O O Hf Hf O O O O W O O W O O O O O O W W Nb O O O O O O O O O O O Nb O O O W O W", "tags": "1010111101100101101110101000101111011100001000010010101001000001011011002222222111221221121211111221122211222111212121212121212122112212121112111111111111111111111111111111111", "positions_angstrom": [[7.301, 1.31, 11.611], [9.276, 6.598, 8.996], [1.294, 9.96, 10.212], [2.996, 5.014, 5.278], [1.185, 2.212, 11.042], [8.917, 7.137, 13.149], [9.282, 2.446, 14.894], [9.946, 8.995, 11.863], [1.563, 6.036, 7.01], [8.874, 6.264, 10.515], [0.123, 10.317, 11.253], [9.256, 2.443, 7.563], [2.486, 1.594, 9.003], [7.725, 9.576, 13.21], [8.118, 1.306, 7.452], [9.46, 0.476, 10.302], [4.502, 5.284, 12.59], [5.619, 5.34, 8.55], [3.18, 0.826, 11.354], [2.66, 0.293, 9.929], [2.402, 6.597, 16.819], [3.418, 9.474, 7.533], [1.972, 3.067, 13.178], [8.483, 7.932, 8.477], [5.266, 10.181, 12.658], [4.455, 5.193, 5.981], [5.246, 6.572, 5.619], [1.819, 4.564, 6.346], [6.752, 10.274, 12.143], [4.248, 5.209, 7.639], [2.07, 1.549, 12.386], [0.276, 3.375, 10.47], [8.584, 2.32, 13.428], [9.158, 3.086, 10.773], [0.328, 7.123, 8.942], [6.78, 6.309, 12.01], [9.1, 8.725, 13.206], [2.242, 5.814, 13.66], [0.644, 3.569, 8.85], [4.739, 2.2, 7.696], [10.146, 8.079, 6.568], [4.772, 8.794, 6.957], [8.38, 6.123, 12.046], [6.522, 4.073, 8.03], [7.016, 1.912, 6.418], [3.622, 9.763, 9.135], [6.17, 6.789, 8.077], [7.073, 9.703, 10.626], [5.922, 2.996, 6.939], [5.887, 7.631, 6.704], [7.858, 0.589, 10.212], [8.675, 8.676, 7.052], [0.411, 2.148, 18.042], [8.685, 10.321, 7.1], [0.658, 4.638, 11.496], [0.257, 4.085, 6.243], [2.465, 3.141, 6.867], [8.826, 4.689, 12.684], [2.119, 8.528, 7.386], [7.323, 1.287, 8.867], [10.026, 3.853, 7.696], [3.101, 0.407, 6.8], [5.366, 3.873, 5.679], [5.789, 5.092, 11.643], [0.922, 7.451, 7.448], [8.178, 3.205, 12.121], [6.632, 3.717, 11.855], [9.201, 5.213, 8.097], [3.778, 6.381, 13.539], [5.315, 5.226, 10.108], [3.167, 1.871, 7.548], [7.318, 8.254, 6.214], [9.747, 2.009, 24.052], [8.392, 9.012, 25.513], [3.142, 5.508, 25.523], [8.392, 5.508, 25.514], [9.76, 5.507, 24.046], [7.091, 3.756, 25.152], [9.76, 9.01, 24.044], [9.51, 5.631, 21.787], [1.726, 5.499, 21.638], [6.946, 2.031, 21.644], [1.845, 7.258, 25.153], [7.097, 7.259, 25.144], [9.482, 3.749, 19.995], [8.334, 0.272, 23.562], [5.942, 2.01, 25.581], [0.227, 1.987, 20.24], [5.453, 9.069, 20.22], [3.084, 3.751, 23.572], [6.678, 3.813, 19.902], [1.837, 0.26, 25.16], [6.92, 5.523, 21.745], [4.248, 9.043, 21.911], [1.711, 9.02, 21.756], [6.943, 8.935, 21.613], [5.534, 2.001, 20.155], [0.69, 2.009, 25.582], [5.613, 3.756, 23.768], [0.273, 9.086, 20.332], [2.843, 3.724, 21.439], [4.508, 5.509, 24.05], [0.364, 3.756, 23.77], [5.952, 5.514, 25.572], [6.598, 8.733, 17.909], [9.462, 1.994, 21.891], [3.096, 7.261, 23.568], [5.612, 0.263, 23.768], [4.496, 2.01, 24.059], [9.453, 0.246, 19.968], [2.865, 0.269, 21.43], [4.217, 5.498, 21.914], [5.953, 9.007, 25.574], [10.424, 3.613, 14.751], [5.623, 7.26, 23.756], [2.02, 0.969, 16.06], [7.09, 0.261, 25.151], [6.679, 0.259, 19.934], [4.507, 9.01, 24.052], [0.32, 5.391, 20.163], [3.133, 2.011, 25.541], [2.803, 7.276, 21.441], [8.334, 3.75, 23.564], [8.06, 3.766, 21.417], [0.7, 5.512, 25.577], [9.136, 7.519, 19.662], [3.141, 9.012, 25.524], [4.241, 1.98, 21.853], [0.364, 0.263, 23.769], [3.083, 0.272, 23.573], [5.412, 5.427, 20.284], [8.124, 2.952, 15.953], [1.839, 3.756, 25.159], [8.384, 2.01, 25.532], [6.734, 7.06, 19.817], [0.374, 7.259, 23.759], [4.216, 3.764, 19.987], [8.347, 7.261, 23.559], [8.062, 0.269, 21.418], [8.072, 7.221, 21.493], [9.49, 8.948, 21.9], [0.7, 9.006, 25.575], [1.261, 7.311, 19.914], [3.067, 0.932, 13.68], [3.806, 9.734, 13.792], [5.992, 2.051, 17.942], [0.947, 8.87, 16.804], [7.735, 7.432, 18.188], [9.259, 7.723, 17.056], [9.849, 9.066, 14.568], [3.202, 1.922, 18.351], [3.867, 7.912, 13.058], [0.743, 0.525, 12.624], [0.205, 6.206, 15.218], [1.977, 2.315, 17.256], [0.422, 6.922, 16.773], [0.747, 10.041, 15.374], [7.232, 5.992, 17.395], [2.51, 3.997, 16.538], [1.483, 3.761, 19.849], [4.229, 0.172, 19.947], [9.967, 1.08, 15.373], [1.69, 2.007, 21.669], [1.429, 0.211, 19.914], [4.413, 6.292, 15.056], [5.873, 1.437, 15.226], [2.01, 9.207, 14.281], [5.104, 3.99, 16.01], [0.888, 4.539, 13.382], [4.632, 5.65, 18.03], [4.235, 7.312, 20.026], [0.197, 5.642, 17.971], [6.305, 2.655, 16.331], [4.506, 9.6, 15.31], [3.772, 5.405, 16.569]]}, "run_times": ["melt and quench of 2 cells with the learned potential PET-MAD, 64 runs (175 atoms): 2,221 to 6,387 s each on 4 vCPUs (AMD EPYC, Intel Xeon).", "r²SCAN relaxation, 128 runs (175 atoms): 112 to 1,471 s each on 16 vCPUs (AMD EPYC, Intel Xeon).", "HSE06 single point, 4 runs (175 atoms): 628 to 1,194 s each on 16 vCPUs (AMD EPYC, Intel Xeon)."]}